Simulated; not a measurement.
{"step": "Zr(C2H5)CpCl2* → Zr(C2H4)CpCl2* + H*", "abbreviations": {"Cp": "cyclopentadienyl, C5H5"}, "face": "D0₂₃-ZrAl₃(110)", "about": "Part of a network of reactions for the thermal atomic layer deposition of ZrAl3 on itself. The slab was cut from the crystal at rev-vdW-DF2's lattice (a = 4.007, c = 17.296 Å), and is 8.6 Å thick, with its lowest 57% of atoms held and Al outermost. In rev-vdW-DF2 it had the lowest surface energy of 26 endings of 5 low-index faces that aren't polar, each in its smallest cell, at chemical potentials midway between those of the film's equilibria with its two neighbouring solids. In rev-vdW-DF2's tests of this slab with Cl, CO and an adatom, a finer k-mesh than the energies' moved an energy of adsorption by up to 0.03 eV (1.9%), a wider cell (where the site was the same) by 0.01 eV (0.7%), and more held layers by 0.05 eV (3.6%), where the percentages are of those energies' mean size. The film is taken to be this form of the crystal, though it may grow in another, or be amorphous.", "method": "Plane-wave PAW DFT in our DFT code. rev-vdW-DF2 made the structures and vibrations, from starts that learned potentials proposed, and r²SCAN+rVV10, optB88-vdW and RPBE are single points on those structures. optB88-vdW is close kin to rev-vdW-DF2, so their agreement shows little, and RPBE has no dispersion, so it binds large fragments too weakly. A star marks what is adsorbed. Each fragment is alone in its cell on a clean face, where a film that grows is crowded and rough. Energies are electronic, with no zero-point energy unless they say so. The slab is Al110Zr30, with its lowest 80 atoms held, in a cell of 2.45 nm² by 27.5 Å, with a dipole correction. Its k-mesh is 2×2 shifted for structures and 2×2 shifted for energies, which are extrapolated from a Gaussian smearing of 0.2 eV. Each energy had a search for lower electronic states. rev-vdW-DF2's also tested for a magnet, and the other methods have spin only where it found one. Wavenumbers are with the slab held still, so by the reduced mass the stretch of a bond to one of its atoms is too low, by up to about half where that atom is much the lighter. Reactants and products are each at their lowest found, and apart, from runs that aren't among those timed here. Atoms count as bonded within 1.22 times the sum of their covalent radii plus 0.1 Å, and hollows of different stacking aren't told apart.", "search": "The learned potential PET-MAD began 18 scans and 40 guesses with the bonds half made, and refined the lowest, which it also tried at 24 other places. Another learned potential climbed from 32 copies of the lowest tops. A second search began from a low pose of Zr(C2H5)CpCl2* that DFT had relaxed, and DFT also tried pulling that apart. DFT tried 4 of the lowest paths, and a lower one may exist. Moves between sites and conformers are taken to be faster than the step. One calculator jumped between all these structures, which is the likely cause of any warning on its trajectory's energy.", "known_errors": ["Against 15 barriers of small molecules on Ru, Rh, Ir and NiAl, derived from measurements (three are those of functionals that match molecular beams, one of them RPBE), the mean absolute error was 0.41 eV (46% of the mean size) in rev-vdW-DF2, 0.50 (55%) in r²SCAN+rVV10, 0.35 (39%) in optB88-vdW and 0.16 (18%) in RPBE. On average rev-vdW-DF2 put the 7 from the gas 0.56 eV (77%) too low, the 5 splittings on the surface 0.29 eV (31%) too low and the 3 recombinations 0.28 eV (22%) too high. In rev-vdW-DF2, 29 differences between them of over 0.2 eV (0.87 on average) were 58% off, and 86% had the right sign. So rev-vdW-DF2 missed our pass mark (0.2 eV and 25%, with differences under 50% off and 85% right in sign). RPBE met it. Trends between faces are barely tested. No measured case had a halogen, a precursor or a large ligand, or was on Mo or a silicide.", "In all 26 whole reactions that were checked against tabulated enthalpies (of metal halides, carbonyls and RuO₄), all four methods put the way from the gaseous precursor to the film too far uphill, by a mean 1.6 to 1.9 eV a molecule (47% to 57% of the mean size). Their spread doesn't show this error, and how it's shared among the steps is unknown.", "A random 162 steps were searched again on PET-MAD alone, about three times as hard and from another seed. In rev-vdW-DF2 its top was over 0.1 eV lower (about 14% of a typical barrier) in 24, and that much higher in 11. Only 10 of the lower ones were converged saddles that lead to the products, and those were at most 0.5 eV lower.", "As a test of the program alone, VASP made r²SCAN+rVV10 single points on the same structures for 1099 steps of smaller fragments without spin. Its barriers differed from our DFT code's by a mean 0.004 eV (0.6% of their mean size), and by at most 0.03."], "outcome": "The top is a saddle that was converged on DFT's forces, with a negative curvature along its mode. DFT relaxations from its two sides gave the structures before and after it. Those could stop at 0.05 eV/Å, so either may be a shelf and no true minimum.", "top_above_the_reactants_eV": {"rev-vdW-DF2": 0.96, "r²SCAN+rVV10": 1.08, "optB88-vdW": 0.92, "RPBE": 0.97, "range": "0.16 eV, 16% of their mean size (0.16 eV without RPBE)"}, "reaction_energy_eV": {"rev-vdW-DF2": -0.03, "r²SCAN+rVV10": -0.03, "optB88-vdW": -0.04, "RPBE": 0.09, "range": "0.13 eV, of values near zero (0.01 eV without RPBE)", "signs": "differ, but only by RPBE's"}, "rates": {"about": "By transition-state theory, at kT/h over the highest in free energy of the top and the two sides, with no tunnelling, diffusion or count of equivalent paths. Where two fragments meet, a constant is per site, and is to be multiplied by both coverages. The adsorbate's atoms vibrate harmonically on a rigid slab, with imaginary modes and those under 50 cm⁻¹ raised to that, which understates the entropy of what is loosely bound.", "°C": [200, 300, 400], "forward": {"rev-vdW-DF2_zero_point_change_to_the_top_eV": -0.15, "rev-vdW-DF2_prefactor_over_the_top_at_300_°C_per_s": "5.4e+12", "log10_rate_constant_per_s": {"rev-vdW-DF2": [4.0, 5.6, 6.7], "r²SCAN+rVV10": [2.7, 4.5, 5.8], "optB88-vdW": [4.4, 5.9, 7.0], "RPBE": [3.9, 5.5, 6.6], "range": [1.7, 1.4, 1.2], "range_without_RPBE": [1.7, 1.4, 1.2]}}, "backward": {"rev-vdW-DF2_zero_point_change_to_the_top_eV": 0.01, "rev-vdW-DF2_prefactor_over_the_top_at_300_°C_per_s": "3.0e+13", "log10_rate_constant_per_s": {"rev-vdW-DF2": [2.7, 4.6, 6.0], "r²SCAN+rVV10": [1.5, 3.6, 5.1], "optB88-vdW": [3.1, 4.9, 6.3], "RPBE": [3.9, 5.6, 6.8], "range": [2.4, 2.0, 1.7], "range_without_RPBE": [1.6, 1.3, 1.2]}}}, "in_rev-vdW-DF2": {"apart": {"Zr(C2H5)CpCl2*": "Zr to 4 Al and 1 Zr; C to 1 Al; Cl to 1 Al (×2)", "Zr(C2H4)CpCl2*": "Zr to 4 Al and 1 Zr; C to 1 Al (×2); Cl to 1 Al (×2)", "H*": "H to 2 Al"}, "along_the_path": {"before": {"eV_against_the_top_on_the_structures_mesh": -0.6, "parting_C5–H8_Å": 1.16, "bonded": "Zr to 2 Al and 1 Zr; Cl to 1 Al (×2)"}, "top": {"eV_against_the_top_on_the_structures_mesh": 0.0, "parting_C5–H8_Å": 2.21, "bonded": "Zr to 2 Al and 1 Zr; H to 1 Al; Cl to 1 Al (×2)"}, "after": {"eV_against_the_top_on_the_structures_mesh": -0.57, "parting_C5–H8_Å": 2.96, "bonded": "Zr to 2 Al and 1 Zr; C to 1 Al; H to 1 Zr; Cl to 1 Al (×2)"}}, "at_the_top": {"bonds_to_the_slab_Å": {"Zr1–Al(s)": [3.44, 3.44], "Zr1–Zr(s)": [3.73], "H8–Al(s)": [1.82], "Cl19–Al(s)": [2.35], "Cl20–Al(s)": [2.37]}, "own_bonds_Å": {"Zr1–C2": 2.45, "Zr1–C5": 2.68, "C2–C5": 1.39, "Zr1–H8": 2.0, "Zr1–C9": 2.56, "Zr1–C11": 2.53, "C9–C11": 1.42, "Zr1–C13": 2.53, "C11–C13": 1.42, "Zr1–C15": 2.55, "C13–C15": 1.42, "Zr1–C17": 2.57, "C9–C17": 1.43, "C15–C17": 1.42, "Zr1–Cl19": 2.62, "Zr1–Cl20": 2.62}, "bader_charge_e": -1.18, "bader_charges_e": {"Zr1": 1.76, "C2": -0.22, "C5": -0.13, "C9": -0.17, "C11": -0.13, "C13": -0.13, "C15": -0.13, "C17": -0.2, "Cl19": -0.8, "Cl20": -0.8}, "work_function_eV": {"clean": 4.21, "with_it": 3.89}, "d_band_centre_of_the_bonded_atoms_when_clean_eV": 1.24, "largest_move_of_a_slab_atom_Å": 0.15, "wavenumbers_cm-1": "363i 35 48 54 69 78 113 132 137 156 166 190 201 212 219 243 245 274 290 299 352 544 587 595 709 780 798 811 824 829 830 837 884 886 894 903 997 1011 1051 1058 1121 1202 1233 1246 1356 1361 1396 1418 1420 1426 1487 3033 3038 3074 3090 3110 3135 3144 3156 3163", "structure_Å": "Zr1 0.00 0.00 2.28; C2 1.67 -0.07 4.07; H3 1.44 0.80 4.70; H4 1.48 -1.05 4.52; C5 2.57 0.05 3.03; H6 3.03 1.02 2.81; H7 3.05 -0.83 2.59; H8 1.58 0.17 1.06; C9 -2.46 0.61 2.61; H10 -2.95 1.27 1.89; C11 -1.77 1.03 3.77; H12 -1.62 2.06 4.09; C13 -1.29 -0.12 4.45; H14 -0.75 -0.13 5.39; C15 -1.69 -1.26 3.71; H16 -1.49 -2.30 3.96; C17 -2.42 -0.82 2.58; H18 -2.99 -1.47 1.91; Cl19 0.54 2.56 2.42; Cl20 0.74 -2.51 2.16; Zr(s) 0.39 0.10 -1.43; Al(s) 0.26 2.64 0.09; Al(s) -1.97 -1.06 -0.33; Al(s) 2.74 1.07 -0.01; Al(s) 0.48 -2.60 -0.19"}}, "notes": ["Whatever has over nine atoms other than H is in a wider cell than the rest. Each energy is taken against its own cell's clean slab."], "doubts": ["Some of these results are doubtful; see the notes after them."], "notes_on_the_results": {"doubts": ["Zr(C2H5)CpCl2* is 0.16 eV higher in rev-vdW-DF2 in the lowest pose found with no bond past the usual limit."]}, "run_times": ["a search for a fragment's poses with the learned potential PET-MAD (160 atoms): 1,622 s on 16 vCPUs (Intel Xeon).", "a search for a step's saddles with the learned potential PET-MAD, 2 runs (160 atoms): 1,540 to 2,641 s each on 16 vCPUs (AMD EPYC, Intel Xeon).", "rev-vdW-DF2 search for a saddle and its ends in our DFT code, with the learned potential PET-MAD choosing the steps, 4 runs (160 atoms): 816 to 7,791 s each on 16 vCPUs (AMD EPYC, Intel Xeon).", "rev-vdW-DF2 relaxation of a slab in our DFT code (140 atoms): 65 s on 16 vCPUs (AMD EPYC).", "rev-vdW-DF2 single point on a slab in our DFT code, with a search for lower electronic states, 3 runs (140 to 160 atoms): 54 to 442 s each on 16 vCPUs (AMD EPYC).", "r²SCAN+rVV10 single point on a slab in our DFT code, with a search for lower electronic states, 2 runs (140 to 160 atoms): 283 to 318 s each on 16 vCPUs (AMD EPYC, Intel Xeon).", "optB88-vdW single point on a slab in our DFT code, with a search for lower electronic states, 2 runs (140 to 160 atoms): 87 to 96 s each on 16 vCPUs (AMD EPYC, Intel Xeon).", "RPBE single point on a slab in our DFT code, with a search for lower electronic states, 2 runs (140 to 160 atoms): 33 to 166 s each on 16 vCPUs (AMD EPYC, Intel Xeon).", "searches for saddles and their ends with a learned potential, and not DFT (160 atoms): 43 s on one shared H100.", "rev-vdW-DF2 force constants of an adsorbate by finite differences in our DFT code, 4 runs (160 atoms): 789 to 1,996 s each on 16 vCPUs (AMD EPYC, Intel Xeon)."]}